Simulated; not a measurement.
{"formula": "Sc2CoZn", "space_group": "P4/mmm", "property": "Bader charges", "method": {"name": "r²SCAN, with Bader's analysis of the density", "program": "our DFT code", "known_error": "In our tests on over 100 crystals, our DFT code's and VASP's mean charges of an element differed by 0.01 e in the median, and by about 0.3 e at most, in perchlorates, where our DFT code's match a calculation with all the electrons."}, "notes": ["A Bader charge is not an oxidation state: in a salt it's usually smaller, and in an alloy it also counts how the atoms share the space.", "Our own script averages the atoms' charges, and gives any maximum of the density on a bond between two like atoms of a non-metal or metalloid to those atoms.", "Electrons between the atoms, as in an electride, count as an atom's unless the density has a maximum there.", "The remaining notes are on the crystal's structure and ground state.", "r²SCAN can give a metal moments that are too large, or that the real one lacks, and can choose the wrong order."], "values": {"mean_charges_e": {"Sc": 1.44, "Co": -1.63, "Zn": -1.25}, "mean_basin_volumes_Å3": {"Sc": 11.5, "Co": 21.9, "Zn": 23.5}}, "structure": {"cell": {"a": 3.206, "c": 6.665}, "sites": [["Sc", "2g", 0, 0, 0.2292], ["Co", "1c", 0.5, 0.5, 0], ["Zn", "1d", 0.5, 0.5, 0.5]], "relaxed_in": "r²SCAN", "starting_structure": "a calculated one, made by putting other elements into a structure from the Materials Project or the Crystallography Open Database and relaxing it with the learned potential PET-OMat"}, "ground_state": {"method": "r²SCAN", "program": "our DFT code", "energy_above_hull_meV_per_atom": 0, "magnetic_order": "antiferromagnetic"}, "run_times": {"this_property": ["Our DFT code, r²SCAN single point with Bader charges (8 atoms, 1,536 k-points, spin-polarised): 28 s on 16 vCPUs (AMD EPYC)."]}}